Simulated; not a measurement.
{"formula": "Mn3O4", "space_group": "I4_1/amd", "property": "the electronic and static permittivities, Born charges and optical vibrations at Γ", "method": {"name": "the dielectric response, starting from the crystal as relaxed in BLYP", "program": "our DFT code", "run_in": "BLYP", "as_run": ["Our DFT code calculated the response to a field and the vibrations at Γ by perturbation theory in BLYP, for the relaxed crystal, in its magnetic order and averaged over that order's domains."], "by_quantity": ["birefringence: BLYP, of the electrons alone, at long wavelengths; in size", "refractive index: BLYP, of the electrons alone, at long wavelengths"], "in_general": "Perturbation theory gives the electronic permittivity and, except in most magnets, the Born charges. Where it can't take the ground state's functional, another stands in. Harmonic vibrations give the ions' part. Against measurements, r²SCAN's electronic permittivity was typically 5% off (HSE06's 2%), at worst 31% high or 66% low, and the top frequency 3%. Across 120 crystals, r²SCAN's static permittivity was typically 4% off below 20, and 21% above. Our DFT code gives the electrons' response and force constants. A repeat uses VASP. Our own scripts take slopes where runs give only forces or Berry phases, impose symmetry and sum rules, find the modes, and apply Gonze and Lee's formulas.", "caveats": ["In our tests r²SCAN's ε∞ was 7% above measurement in GaAs, but 29% in Cu₂O, whose band edge has d states."]}, "notes": ["Our DFT code calculated the response to a field and the vibrations at Γ by perturbation theory in BLYP, for the relaxed crystal, in its magnetic order and averaged over that order's domains."], "caution": "Some of these results are doubtful; see the notes after them.", "values": {"electronic_permittivity": 8.25, "static_permittivity": 16.7, "refractive_index": 2.873, "birefringence": 0.472, "lowest_optical_vibration_at_Γ_in_cm⁻¹": 105, "highest_vibration_at_Γ_without_the_longitudinal_shift_in_cm⁻¹": 581, "highest_vibration_at_Γ_with_the_longitudinal_shift_in_cm⁻¹": 608}, "structure": {"origin_choice": 2, "cell": {"a": 5.796, "c": 9.785}, "sites": [["Mn", "4a", 0, 0.75, 0.125], ["Mn", "8d", 0, 0, 0.5], ["O", "16h", 0, 0.0268, 0.2525]], "relaxed_in": "BLYP", "starting_structure": "a measured one from the Crystallography Open Database"}, "notes_on_the_results": {"notes": ["Electronic permittivity ε∞, with the ions held: 9.13 in the plane of a and b and 6.50 along c, with a mean of 8.25. Well below the gap and above the vibrations, the mean gives a refractive index of 2.873, and the birefringence is 0.472, with the lower index for a field along c. In BLYP, whose gaps are usually too narrow, the least direct gap is only 1.14 eV, so the index and the figures that follow from it may be too large. In our tests r²SCAN's ε∞ was 7% above measurement in GaAs, but 29% in Cu₂O, whose band edge has d states.", "Born charges in e, as means over directions: Mn1 +2.21, Mn2 +3.21 (principal values +2.13, +2.44 and +5.06), O −2.16 (principal values −2.74, −2.19 and −1.54).", "Static permittivity, with the ions free and the cell held: 16.5 in the plane of a and b and 17.2 along c, with a mean of 16.7. Of the 8.46 that the ions add to the mean, 3.27 comes from the vibration at 436 cm⁻¹ (kinetic energy 68% O and 32% Mn), 2.11 from that at 243 cm⁻¹ (64% O and 36% Mn) and 1.28 from that at 154 cm⁻¹ (89% Mn and 11% O). The polar vibrations' mean frequency, weighted by what each adds and taken over inverse squares, is 255 cm⁻¹. That leaves out those under 154 cm⁻¹, which together add only 0.10.", "Optical vibrations at Γ, without the longitudinal shift, run from 105 to 581 cm⁻¹, and number 39. The lowest one's kinetic energy is 90% Mn and 10% O, and the highest one's 100% O. With the field that a long polar wave brings, the highest frequency in any direction is 608 cm⁻¹, and that vibration's kinetic energy is 70% O and 30% Mn."], "on_the_method": {"caveats": ["In BLYP, whose gaps are usually too narrow, the least direct gap is only 1.14 eV, so the index and the figures that follow from it may be too large."]}}, "run_times": {"this_calculation": ["Our DFT code, BLYP DFPT Γ-point phonons, permittivity and Born charges with their ground state (28 atoms, 90 k-points, 144-point k-mesh for the field's response in a reduced basis, spin-polarised): 64 min on 32 vCPUs (AMD EPYC)."]}}